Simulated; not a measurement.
{"formula": "Nb2Ir2GaSb", "space_group": "I-42d", "property": "point defect", "of": {"defect": "Ga vacancy"}, "method": {"name": "HSE06 supercell at one k-point, with the atoms held where r²SCAN left them after a search in PBEsol, and corrected for its size", "program": "VASP 6.6.1, with our DFT code for the band gap and the permittivities, and pydefect 0.10.1 for the correction"}, "notes": ["Charges from +3 to −3 were calculated, in a supercell of 60 atoms whose images lie 11.4 Å apart. There, at one mean-value k-point, away from Γ, VASP relaxed 17 defect structures with PBEsol, and then, with r²SCAN, the best at each charge that the defect held. A relaxation stops, often at its first step in the second functional, once it is predicted to gain under 4 meV more in the first or 8 meV in the second, and that gain is counted. One that runs out of steps may have up to 50 meV left. The size correction (after Kumagai and Oba) uses a static permittivity of 28, from our DFT code's perturbation theory with r²SCAN. That functional gives this crystal a direct gap of only 0.55 eV, so the permittivity is a rough one, from a coarse k-mesh that avoids the points of high symmetry.", "Each charge's spin was chosen at a k-point that splits degenerate levels, and in PBEsol unless another came close there, so a higher one may be the true one.", "The remaining notes are on the crystal's structure and ground state.", "In an intermetallic compound, boride, carbide or silicide of a transition metal, the gap in r²SCAN can be too wide as well as too narrow."], "caution": "Some of these results are doubtful; see the notes after them.", "structure": {"cell": {"a": 6.107, "c": 12.198}, "sites": [["Nb", "8c", 0, 0, 0.2445], ["Ir", "8d", 0.2458, 0.25, 0.125], ["Ga", "4a", 0, 0, 0], ["Sb", "4b", 0, 0, 0.5]], "relaxed_in": "r²SCAN", "starting_structure": "a calculated one from the Open Quantum Materials Database"}, "values": {"host_band_gap_eV": 0.97, "stable_charges": null, "transition_levels": [{"charges": "+2/+1", "above_valence_band_eV": 0.38, "below_conduction_band_eV": 0.6}, {"charges": "+1/-1", "above_valence_band_eV": null, "below_conduction_band_eV": null}]}, "ground_state": {"method": "r²SCAN", "program": "our DFT code", "energy_above_hull_meV_per_atom": 0, "magnetic_order": "none"}, "notes_on_the_results": {"notes": ["VASP then ran HSE06 on five of the defect's structures and on the perfect cell, with the atoms held. Those are the states that were stable in r²SCAN or might become so, and the hybrid hasn't tested any other charge. The valence-band top is the perfect cell's highest level, moved by r²SCAN's step from its k-point to the true top, and the gap of 1.0 eV is HSE06's by our DFT code. These values leave out spin–orbit coupling, which narrows the ground state's gap by 0.02 eV.", "A charge of +3 or −2 isn't counted, since its last carriers may belong to the host, and stay near the defect only in so small a cell. But it may be a real state of the defect.", "As the Fermi level rises through the gap, the defect's charge seems to go from +3 to +2, then +1, then −1, then −2. (+3/+2) isn't settled, and came out 0.21 eV above the valence-band top and 0.76 eV below the conduction-band bottom. (+2/+1) lies 0.38 eV above the valence-band top and 0.60 eV below the conduction-band bottom. (+1/−1) isn't settled: at a charge of 0, not every starting structure settled in the search for a distortion that traps its electron. Whatever that state's energy, the charges +1 and −1 cross 0.54 eV above the valence-band top and 0.43 eV below the conduction-band bottom, so the donor level is at least that deep. The charge of −1 may not be stable at all, since the state at a charge of 0 may lie lower. (−1/−2) isn't settled, and came out 0.78 eV above the valence-band top and 0.19 eV below the conduction-band bottom.", "Counting from the valence-band top, the study from r²SCAN's energies, in the same gap, has (+2/+1) at 0.38 eV; (+1/−1) unsettled at 0.61 eV. Not all of that study's levels are settled.", "At a charge of +1, its 4 nearest Ir (at first 2.63 Å away) move by under 0.05 Å on average, and its 6 nearest Nb (at first 2.98 to 3.05 Å away) move by under 0.05 Å on average. At a charge of +2, with one unpaired electron and 63% of the atoms' spin on five Nb, its 4 nearest Ir (at first 2.63 Å away) move by under 0.05 Å on average, and its 6 nearest Nb (at first 2.98 to 3.05 Å away) move about 0.05 Å outwards. At a charge of −1, with two unpaired electrons and 57% of the atoms' spin on six Nb, its 4 nearest Ir (at first 2.63 Å away) move by under 0.05 Å on average, and its 6 nearest Nb (at first 2.98 to 3.05 Å away) move by under 0.05 Å on average. At a charge of +3, its 4 nearest Ir (at first 2.63 Å away) move by under 0.05 Å on average, and its 6 nearest Nb (at first 2.98 to 3.05 Å away) move about 0.05 Å outwards. At a charge of −2, with one unpaired electron and 57% of the atoms' spin on five Nb, its 4 nearest Ir (at first 2.63 Å away) move about 0.05 Å outwards, and its 6 nearest Nb (at first 2.98 to 3.05 Å away) move about 0.05 Å inwards.", "That near the valence-band top, and at so high a charge, (+3/+2) may not lie in the gap at all, given the error of the correction for the cell's size. That near the conduction-band bottom, and at so high a charge, (−1/−2) may not lie in the gap at all, given the error of the correction for the cell's size. Not every starting structure settled in the search for a distortion that traps an electron at a charge of +1, so a lower state at a charge of 0 may have been missed.", "In r²SCAN another spin lay about as low at a charge of +1. The hybrid wasn't run with that spin, so such a charge may be more stable than it seems here."], "on_the_method": {"known_error": "This sort of defect wasn't checked systematically, but donors' levels deeper than 0.1 eV were 0.3 eV from measured ones on average, and anion vacancies' 0.5 eV."}}, "run_times": {"this_property": ["Our DFT code, r²SCAN single point (12 atoms, 36 k-points): 15 s on 4 vCPUs (Intel Xeon).", "Our DFT code, HSE06 single point with band energies (12 atoms, 75 k-points, bands at 4 k-points): 89 s on 16 vCPUs (AMD EPYC).", "Our DFT code, r²SCAN single point with band energies (12 atoms, 75 k-points, bands at 4 k-points): 15 s on 4 vCPUs (Intel Xeon).", "Our DFT code, r²SCAN DFPT permittivity and Born charges with their ground state (12 atoms, 32 k-points): 17 min on 4 vCPUs (Intel Xeon).", "Our DFT code, r²SCAN DFPT Γ-point phonons with their ground state (12 atoms, 32 k-points): 15 min on 16 vCPUs (Intel Xeon).", "pydefect, finite-size charge corrections, 26 runs: 2 to 3 s each on 4 vCPUs (AMD EPYC), summing to 54 s.", "Its runs, timed or not, include those on the perfect crystal, and the semilocal search for the defect's structures."]}}